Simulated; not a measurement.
{"formula": "Ra2InO3Br", "space_group": "P4/nmm", "property": "spin–orbit splittings at the band edges", "method": {"name": "r²SCAN with spin–orbit coupling", "program": "dft", "known_error": "In our tests on 11 semiconductors with no atom heavier than tellurium, r²SCAN's split-off energies were typically 5% under the measured ones (in Carrier and Wei, arXiv:cond-mat/0403409), while its gaps are usually too narrow, and its spin splittings have had only one test against measurement (Sakano et al., arXiv:1205.3005)."}, "notes": ["The bands, and so the gap, were made self-consistent with spin–orbit coupling, with no atom moved.", "The crystal has an inversion, which with time reversal keeps every level twofold, so no band's spins are split.", "Coordinates of k are in the reciprocal axes of the conventional cell.", "The remaining notes are on the crystal's structure and ground state.", "Nearly all the compounds of Ra from which the hull is built are copies of like elements' compounds, so a missing competing phase is likelier than usual.", "The gap of an oxide of Zn, Cd, In or tetravalent Sn in r²SCAN is often half the real one."], "structure": {"origin_choice": 2, "cell": {"a": 4.318, "c": 16.103}, "sites": [["Ra", "2c", 0.25, 0.25, 0.0916], ["Ra", "2c", 0.25, 0.25, 0.3383], ["In", "2c", 0.25, 0.25, 0.7955], ["O", "2c", 0.25, 0.25, 0.9251], ["O", "4f", 0.75, 0.25, 0.2262], ["Br", "2c", 0.25, 0.25, 0.576]], "relaxed_in": "r²SCAN", "starting_structure": "a guess, made by putting other elements into another crystal's structure, with its cell estimated from like compounds, by learned potentials and a fit to DFT's volumes"}, "values": {"r²SCAN_gap_without_the_coupling_eV": 2.16, "r²SCAN_gap_with_the_coupling_eV": 2.17, "valence_top_at": "near k = (0.5, 0.5, 0.02)", "conduction_bottom_at": "Γ", "valence_spin_splitting_meV": 0, "valence_spin_splitting_coefficient_α_eV_Å": 0, "conduction_spin_splitting_meV": 0, "conduction_spin_splitting_coefficient_α_eV_Å": 0}, "ground_state": {"method": "r²SCAN", "program": "dft", "energy_above_hull_meV_per_atom": 0, "magnetic_order": "none"}, "notes_on_the_results": {"notes": ["Without the coupling, neither edge is a threefold level that lies clear of the other bands, so no split-off energy is given."]}, "run_times": {"this_property": ["r²SCAN+SOC single point with band energies (14 atoms, 32 k-points, with a search for the band edges over many further k-points): 5.2 min on 16 vCPUs (Intel Xeon)."]}}